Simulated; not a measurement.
{"formula": "Ca2YIn9", "space_group": "P4/mmm", "property": "relaxed structure and formation energy", "method": {"name": "r²SCAN", "program": "dft", "known_error": "On alloys and other crystals with few anions or none in our tests, it missed measured formation enthalpies by 0.05 eV per atom and volumes by 1.5% on average. Its competing phases and elements may have used any of our builds. Put on one zero, their energies agreed within 0.13 meV per atom in nine of ten, but about one magnetic run in fifty ended in another state."}, "notes": ["A learned potential took the relaxation's first steps, and DFT finished it. No distortion of lower symmetry was looked for, except any that an order of spins or orbitals brings, so the crystal may be unstable against one.", "The hull is built from a list of measured and predicted phases of these elements, in the same method. Most of those were relaxed by a learned potential and then loosely by DFT, which in a few left the potential's cell as it was.", "In our tests the cohesive energies of 22 transition metals missed by 0.4 eV per atom on average, and a compound carries its elements' errors in proportion.", "The states at the Fermi level are averaged over about 0.1 eV.", "A label such as In1 counts that element's sites, in the structure's order.", "The formation energy is relative to fcc Ca, hcp Y (ferromagnetic in r²SCAN, unlike the real metal; the moments lower that metal by about 40 meV per Y atom) and tetragonal In.", "Our list of phases has no other structure of this formula, so none was compared."], "structure": {"cell": {"a": 4.654, "c": 13.992}, "sites": [["Ca", "2g", 0, 0, 0.3314], ["Y", "1a", 0, 0, 0], ["In", "1c", 0.5, 0.5, 0], ["In", "2e", 0, 0.5, 0.5], ["In", "2h", 0.5, 0.5, 0.3324], ["In", "4i", 0, 0.5, 0.1652]], "relaxed_in": "r²SCAN", "before_relaxation": {"source": "a calculated one from the Alexandria database", "space_group": "P4/mmm", "cell": {"a": 4.691, "c": 14.116}, "sites": [["Ca", "2g", 0, 0, 0.3321], ["Y", "1a", 0, 0, 0], ["In", "1c", 0.5, 0.5, 0], ["In", "2e", 0, 0.5, 0.5], ["In", "2h", 0.5, 0.5, 0.3333], ["In", "4i", 0, 0.5, 0.1654]]}}, "values": {"formation_energy_eV_per_atom": -0.45, "energy_above_hull_meV_per_atom": 23, "cohesive_energy_eV_per_atom": 2.94, "band_gap_eV": 0.0, "states_at_fermi_level_per_eV_per_atom": 0.43, "unenhanced_sommerfeld_coefficient_mJ_per_K2_per_mol_of_atoms": 1.02, "density_g_per_cm3": 6.59, "volume_Å3_per_atom": 25.26, "magnetic_order": "none", "dimensions_of_bonding": 3, "is_polar": false, "nearest_neighbours_Å": {"In–In": 3.28, "Y–In": 3.28, "Ca–In": 3.29}, "neighbours": {"Ca": "12 In (8 at 3.29 and 4 at 3.31 Å) [cuboctahedron]", "Y": "12 In (8 at 3.28 and 4 at 3.29 Å) [cuboctahedron]", "In1": "8 In at 3.28 Å and 4 Y at 3.29 Å [cuboctahedron]", "In2": "8 In (4 at 3.29 and 4 at 3.30 Å) and 4 Ca at 3.31 Å [cuboctahedron]", "In3": "4 Ca at 3.29 Å and 8 In at 3.30 Å [cuboctahedron]", "In4": "2 Y at 3.28 Å, 8 In (2 at 3.28, 4 at 3.29 and 2 at 3.30 Å) and 2 Ca at 3.29 Å [cuboctahedron]"}, "lowest_mixture_of_other_formulas": [{"formula": "CaIn2", "space_group": "P6_3/mmc", "share_of_atoms": 0.5, "formation_energy_eV_per_atom": -0.594, "structure_is_from": "the Materials Project"}, {"formula": "YIn3", "space_group": "Pm-3m", "share_of_atoms": 0.333, "formation_energy_eV_per_atom": -0.528, "structure_is_from": "the Materials Project"}, {"formula": "In", "share_of_atoms": 0.167}], "energy_above_that_mixture_meV_per_atom": 23}, "notes_on_the_results": {"notes": ["The relaxed crystal is itself among the listed phases, one from Alexandria.", "No moments survive from a start with parallel spins."]}, "run_times": {"relaxation_and_ground_state": ["The learned potential PET-MAD, first guess at the structure, which DFT may not use (12 atoms): 13 s on 4 vCPUs (Intel Xeon).", "r²SCAN single point, 4 runs (12 atoms): from 14 s (32 k-points, spin-polarised) to 23 s (288 k-points) on 4 vCPUs (AMD EPYC), summing to 73 s.", "r²SCAN relaxation (12 atoms, 128 k-points, 4 steps): 9 s on 16 vCPUs (AMD EPYC).", "r²SCAN single point with band energies (12 atoms, 144 k-points, bands at 102 k-points): 15 s on 16 vCPUs (AMD EPYC).", "Together these used 12 vCPU-minutes."]}}